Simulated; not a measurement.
{"formula": "ZrNi12Al3", "space_group": "P4/mmm", "property": "plasma frequency and Fermi velocity", "method": {"name": "r²SCAN", "program": "The DFT code and BoltzTraP2 26.3.1", "known_error": "In our tests on 28 metals, its plasma frequencies missed the measured ones by 13% in the median and were mostly too high, most of all in the magnets Fe and FeSn, at 1.7 and 2.6 times the measured."}, "notes": ["BoltzTraP2 interpolated the bands from 300 irreducible k-points. The sums over the Fermi surface are at 300 K, without spin–orbit coupling. The plasma frequency is Drude's, unscreened. All electrons are taken to have one mean free path λ, which isn't calculated. Correlations that make electrons heavier are left out.", "These are the figures of the magnetic order that is given, and can change much with that order."], "caution": "The crystal's structure or ground state is in some doubt; see the notes after the results.", "structure": {"cell": {"a": 3.599, "c": 14.107}, "sites": [["Zr", "1a", 0, 0, 0], ["Ni", "1c", 0.5, 0.5, 0], ["Ni", "1d", 0.5, 0.5, 0.5], ["Ni", "2h", 0.5, 0.5, 0.2565], ["Ni", "4i", 0, 0.5, 0.1359], ["Ni", "4i", 0, 0.5, 0.3779], ["Al", "1b", 0, 0, 0.5], ["Al", "2g", 0, 0, 0.2573]], "relaxed_in": "r²SCAN", "starting_structure": "a calculated one, made by putting other elements into a structure from the Materials Project or the Crystallography Open Database and relaxing it with the learned potential PET-OMat"}, "values": {"plasma_frequency_eV": 2.85, "rms_fermi_velocity_1e5_m_per_s": 2.47, "resistivity_times_mean_free_path_1e-16_ohm_m2": 19.3, "lowest_plasma_frequency_eV": 2.11, "highest_plasma_frequency_eV": 3.15, "resistivity_times_mean_free_path_along_best_axis_1e-16_ohm_m2": 15.7, "resistivity_times_mean_free_path_along_worst_axis_1e-16_ohm_m2": 35.6, "spin_polarisation_of_current_percent": 12}, "ground_state": {"method": "r²SCAN", "program": "dft", "energy_above_hull_meV_per_atom": 10, "magnetic_order": "ferromagnetic", "kind_of_order_is_decided_in_this_method": false}, "notes_on_the_results": {"notes": ["The plasma frequency is 3.15 eV in the ab plane and 2.11 along c, with a root mean square of 2.85.", "The resistivity times λ is 15.7 × 10⁻¹⁶ Ω m² in the ab plane and 35.6 along c, with a harmonic mean of 19.3.", "The mean plasma frequency is 2.13 eV for the majority spin and 1.89 eV for the minority spin, which add in squares. In these sums the two spins have 0.08 and 0.50 states per eV and atom, with root-mean-square velocities of 4.87 and 1.78 × 10⁵ m/s. With one relaxation time, the current's spin polarisation is 12%, in favour of the majority spin.", "The remaining notes are on the crystal's structure and ground state.", "The magnetic order is undecided, since the lowest states are too close to rank with confidence. DFT often gives a metal weak moments that the real one lacks, so this one's may not be real."]}, "run_times": {"this_property": ["r²SCAN single point with band energies, 7 runs (16 atoms, 1,352 k-points, spin-polarised): from 36 s (bands at 56 k-points) to 71 s (bands at 160 k-points) on 16 vCPUs, summing to 6.2 min.", "BoltzTraP2, band interpolation and Boltzmann transport, 3 runs (16 atoms): from 5 s (28 bands, 56 irreducible k-points) to 7 s (29 bands, 300 irreducible k-points) on 4 vCPUs (AMD EPYC), summing to 19 s.", "Together these used 1.7 vCPU-hours."]}}